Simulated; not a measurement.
{"formula": "FeSeO4", "space_group": "Pmn2_1", "property": "altermagnetism and spin splitting", "method": {"name": "r²SCAN+U (U = 2.5 eV on Fe)", "program": "dft", "known_error": "Its classing of a given order agreed with a second analysis for all 137 antiferromagnets in our tests, so it is as sure as the calculated order and structure."}, "notes": ["In the calculated order, spins are opposed in all of the Fe–Fe pairs at 3.95 Å and in none at 4.83 Å. The real crystal's pattern can be another.", "The remaining notes are on the crystal's structure and ground state.", "In our tests on oxides, the gap in r²SCAN with a U missed measured ones by 0.5 eV on average, and was about as often too wide as too narrow.", "r²SCAN+U can choose the wrong magnetic order, or give one to a crystal that really has none."], "values": {"is_altermagnet": false, "largest_spin_moment_within_a_sphere_μB": 3.47, "best_other_order_less_best_altermagnet_meV_per_magnetic_atom": -2.8}, "structure": {"cell": {"a": 6.103, "b": 4.963, "c": 4.833}, "sites": [["Fe", "2a", 0, 0.0682, 0], ["Se", "2a", 0, 0.6575, 0.4422], ["O", "2a", 0, 0.3465, 0.3389], ["O", "2a", 0, 0.6883, 0.7784], ["O", "4b", 0.2102, 0.8287, 0.3045]], "relaxed_in": "r²SCAN+U (U = 2.5 eV on Fe)", "starting_structure": "a calculated one from the Alexandria database"}, "ground_state": {"method": "r²SCAN+U", "program": "dft", "energy_above_hull_meV_per_atom": 116, "magnetic_order": "antiferromagnetic"}, "notes_on_the_results": {"notes": ["It isn't an altermagnet, since a translation takes one spin's atoms to the other's, which makes the two spins' bands the same at every k-point. Of the orders that were searched, the best altermagnet lies 2.8 meV per Fe higher. That compares the best order of each sort on the structure and k-points of the search's rougher runs, and so leaves out what each gains by relaxing.", "The remaining notes are on the crystal's structure and ground state.", "Another structure of this formula, one from the Materials Project in space group Cmcm, lies 40 meV per atom below the crystal."]}}